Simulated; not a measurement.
{"step": "C• + H₂S → C–SH + H", "site": "a dangling bond on C, backed by three Si", "place": "0.8 Å into the 4H-SiC from interface 2, the C face, (000-1), of 4H-SiC under SiO₂", "stack": "SiO₂ on the polar faces of 4H-SiC", "series": ["a molecule that passivates one dangling bond and frees an H atom (at H184, a dangling bond on C, backed by three Si) in a stack of SiO₂ on the polar faces of 4H-SiC, by the molecule", "the step X• + H₂S → X–SH + H (X is the site's own atom), at the dangling bonds in a stack of SiO₂ on the polar faces of 4H-SiC"], "model": "The clean cell has 282 atoms and is 11.1 × 11.1 Å in the plane. It repeats 15 Å of 4H-SiC and 11 Å of amorphous SiO₂, with no vacuum. In the plane the 4H-SiC has r²SCAN's lattice constant (a = 3.078 Å). The film is one small, fully bonded network of about 2.2 g/cm³, which stands in for the glass. Interface 1 has 11 Si–O bonds to the film, with one C adatom on three Si. Interface 2 has eight C–Si and three C–O bonds to the film. The cell is one of 48 networks that were annealed by switching bonds under a model of springs, with eight H atoms on chosen sorts of site. The learned potential PET-MAD relaxed the lowest, and r²SCAN chose among eight for a low energy, a clean gap, a small field in the channel and a usual density. The cell was aged until 47 anneals and pushes with PET-MAD proposed nothing that r²SCAN put 0.01 eV lower. r²SCAN then relaxed its atoms and its period. A real interface has many local structures, and this is only one.", "method": "Plane-wave PAW DFT in our DFT code, with waves that fade out about a cutoff of 510 eV and end at 561, the one k-point (¼, ¼, ¼) and 0.01 eV of Gaussian smearing. A model of springs sketched routes for this step, with its possible partners and the sides from which they meet. PET-MAD and another learned potential followed those, and proposed 4 routes. The meta-GGA r²SCAN took a single point at each one's top, and relaxed the ends of each, with all atoms free in a fixed lattice. It ran a climbing-image nudged elastic band of five inner images on 2 of them, and the one with about the lowest top is given, with a preference for the named bonds and for low ends. The screened hybrid HSE06 then relaxed that route's ends and band again. The values in the double range-separated hybrid HISS and the long-range corrected hybrid LC-ωPBE are single points on HSE06's structures. The values in r²SCAN+rVV10 and the GGA RPBE are single points on r²SCAN's structures. The periodic images of each stage's fitted dipole are removed by this study's own model of layered dielectrics. Every functional's start, top and end were solved with a search for lower electronic states. This is one step at one site of one model, and another mechanism can be lower. The energies have no vibrations, tunnelling or temperature.", "known_errors": "Against 10 measured activation energies of H₂'s reaction with dangling bonds and of the H's loss, with zero-point terms, HSE06 was 0.35 eV off on average (16% of their size). That missed our marks, but beat predicting no change between like cases. The others' mean misses were: HISS 0.36 eV (17%), r²SCAN 0.39 eV (18%). At the Si and Ge of a channel, its barriers counted from H₂ in the gas were on average 0.33 eV too low (21%), and its energies to free an H atom 0.48 eV too high (18%). Some of the measured barriers count from H₂ dissolved in the oxide, which could move that first error by 0.1 eV (6%) either way. Those are all in Si, SiGe, SiC or SiO₂, and no other material's, passivant's or step's energy was checked. In 162 cases drawn at random, a wider search from another seed found a top over 0.1 eV lower in r²SCAN for 11, by up to 1.05 eV (65% of its barrier). In 124 cases, VASP's r²SCAN barrier on the same structures differed by 0.01 eV on average (0.9%). A site alone was relaxed once from the clean stack's structure, with no search for lower forms. ", "notes": ["In HSE06 and r²SCAN the step between the relaxed ends differs from its name, as Si201–S283 also forms.", "In HSE06 and r²SCAN the end lies under 0.03 eV below the top, and so is hardly a minimum."], "conventions": "The reaction energy is the end's less the start's. Each is this route's own local minimum, with the reactants or the products side by side, and their lowest form can lie well under it. Atoms keep their numbers in the clean stack, but for added ones and the site's own H, which follow those, and z runs across the layers. Each near atom is given in one periodic image, so a bond may cross the cell's edge. An IAO charge is an atom's charge in our DFT code's intrinsic atomic orbitals.", "bonds_in_HSE06": {"broken": ["S283–H285"], "formed": ["C9–S283", "Si201–S283"]}, "barrier_eV": {"HSE06": 2.16, "HISS": 2.34, "LC-ωPBE": 2.27, "r²SCAN": 2.32, "r²SCAN+rVV10": 2.27, "RPBE": 2.28}, "reverse_barrier_eV": {"HSE06": 0.02, "HISS": 0.06, "LC-ωPBE": 0.09, "r²SCAN": 0.0, "r²SCAN+rVV10": 0.0, "RPBE": 0.0}, "reaction_energy_eV": {"HSE06": 2.14, "HISS": 2.28, "LC-ωPBE": 2.18, "r²SCAN": 2.32, "r²SCAN+rVV10": 2.27, "RPBE": 2.28}, "eV over the neutral dangling bond alone and H₂S in the gas": {"start": {"HSE06": 0.56, "HISS": 0.43, "LC-ωPBE": 0.48, "r²SCAN": 0.28, "r²SCAN+rVV10": -0.09, "RPBE": 1.23}, "top": {"HSE06": 2.72, "HISS": 2.76, "LC-ωPBE": 2.75, "r²SCAN": 2.59, "r²SCAN+rVV10": 2.17, "RPBE": 3.51}, "end": {"HSE06": 2.7, "HISS": 2.71, "LC-ωPBE": 2.66, "r²SCAN": 2.59, "r²SCAN+rVV10": 2.17, "RPBE": 3.51}}, "agreement_of_the_functionals": {"spread_of_the_barrier": "0.18 eV, or 8% of HSE06's barrier", "all_give_the_reaction_energy_one_sign": true}, "paths": {"HSE06": {"distance_along_it_angstrom": [0.0, 2.03, 3.98, 5.5, 7.07, 9.03, 10.04], "uncorrected_energy_eV": [0.0, 0.07, 0.08, 0.19, 0.45, 2.16, 2.14], "lengths_angstrom": {"C9–S283": [4.67, 4.47, 4.35, 3.97, 3.35, 1.85, 1.82], "Si201–S283": [3.75, 3.54, 3.5, 2.95, 2.35, 2.34, 2.34], "S283–H285": [1.33, 1.34, 1.33, 1.33, 1.33, 2.16, 2.78]}}, "r²SCAN": {"distance_along_it_angstrom": [0.0, 1.61, 3.99, 6.46, 8.87, 10.55, 10.9], "uncorrected_energy_eV": [0.0, 0.11, 0.06, 0.09, 0.53, 2.32, 2.32], "lengths_angstrom": {"C9–S283": [4.65, 4.41, 4.42, 4.24, 3.29, 1.85, 1.84], "Si201–S283": [3.72, 3.33, 3.57, 3.31, 2.34, 2.34, 2.34], "S283–H285": [1.33, 1.34, 1.34, 1.33, 1.34, 2.47, 2.67]}}}, "hydrogen's_vibrations_in_r²SCAN": {"moving_atoms_with_all_others_held": ["H285"], "harmonic_modes_per_cm": {"start": [444, 872, 2727], "top": ["101i", 229, 361], "end": [142, 202, 368]}, "zero_point_energy_to_add_eV": {"barrier": {"H": -0.214, "D": -0.151}, "reverse_barrier": {"H": -0.008, "D": -0.005}, "reaction_energy": {"H": -0.206, "D": -0.146}}}, "rates": {"about": "Estimates as (kT/h) exp(−barrier/kT), with any zero-point term above, and with no entropy or tunnelling. They are for atoms that already lie as at that end, so the supply of a reactant isn't in them. A barrier under 0.15 eV has none, nor has a path with no top between its ends, or an end that is held or that lies over a dip. The isotope ratio is from the harmonic partition functions of the modes above. An error of 0.1 eV is a factor of 18 at 125 °C, and of 6 at 400 °C.", "forward at 125 °C": {"log10_per_second": {"HSE06": -11.7, "HISS": -14.0, "LC-ωPBE": -13.1, "r²SCAN": -13.7, "r²SCAN+rVV10": -13.1, "RPBE": -13.2}, "spread_in_decades": 2.3, "rate_over_that_with_D_for_every_moving_H": 5.1}, "forward at 400 °C": {"log10_per_second": {"HSE06": -1.4, "HISS": -2.8, "LC-ωPBE": -2.2, "r²SCAN": -2.6, "r²SCAN+rVV10": -2.2, "RPBE": -2.3}, "spread_in_decades": 1.4, "rate_over_that_with_D_for_every_moving_H": 2.6}}, "electrons_in_HSE06": {"gap of 4H-SiC, eV": 3.13, "start": {"iao_charges": {"S283": -0.18, "H284": 0.12, "H285": 0.1, "C9": -0.82}, "hirshfeld_spins": {"C9": 0.6}, "localised orbitals over the valence edge of 4H-SiC": [{"eV": 0.16, "spin": "up", "filling": 1.0, "largest_shares": {"S283": 0.7}}, {"eV": 0.16, "spin": "down", "filling": 1.0, "largest_shares": {"S283": 0.7}}, {"eV": 2.29, "spin": "down", "filling": 0.0, "largest_shares": {"C9": 0.55}}]}, "top": {"iao_charges": {"S283": 0.27, "H284": 0.14, "H285": 0.0, "C9": -0.89}, "hirshfeld_spins": {"H285": 0.7, "S283": 0.11}, "localised orbitals over the valence edge of 4H-SiC": [{"eV": 0.05, "spin": "up", "filling": 1.0, "largest_shares": {"S283": 0.12, "O258": 0.11, "C6": 0.07, "C9": 0.07}}, {"eV": 3.47, "spin": "down", "filling": 0.0, "largest_shares": {"H285": 0.42, "C9": 0.12, "S283": 0.12}}]}, "end": {"iao_charges": {"S283": 0.26, "H284": 0.14, "H285": 0.01, "C9": -0.88}, "hirshfeld_spins": {"H285": 0.81}}}, "ends_in_HSE06": {"start": [{"atom": "S283", "bonds_angstrom": {"H285": 1.331, "H284": 1.332}, "bond_angles_degrees": [92.8]}, {"atom": "H284", "bonds_angstrom": {"S283": 1.332}}, {"atom": "H285", "bonds_angstrom": {"S283": 1.331}}, {"atom": "C9", "bonds_angstrom": {"Si22": 1.838, "Si23": 1.84, "Si25": 1.842}, "bond_angles_degrees": [112.6, 115.5, 117.3]}], "end": [{"atom": "S283", "bonds_angstrom": {"H284": 1.34, "C9": 1.818, "Si201": 2.339}, "bond_angles_degrees": [100.7, 103.2, 104.2]}, {"atom": "H284", "bonds_angstrom": {"S283": 1.34}}, {"atom": "H285", "bonds_angstrom": {}}, {"atom": "C9", "bonds_angstrom": {"S283": 1.818, "Si22": 1.886, "Si25": 1.902, "Si23": 1.912}, "bond_angles_degrees": [95.2, 108.9, 110.3, 111.5, 112.0, 117.9]}]}, "near_atoms_in_HSE06_angstrom": {"start": {"H285": [-0.81, -0.76, 0.79], "S283": [-0.55, -0.68, -0.52], "H284": [0.07, 0.49, -0.39], "O242": [1.9, -0.24, 1.35], "O276": [0.27, 0.56, -2.81], "O249": [-1.93, 1.26, 1.59], "Si201": [1.8, -1.58, 2.27], "O255": [-2.95, -1.03, 1.48], "O271": [1.59, 2.08, 2.57], "O263": [-1.78, -3.15, 1.04], "O240": [0.38, -3.82, -0.59], "Si195": [-3.34, 0.46, 1.84], "C9": [-0.79, -0.2, 4.13], "O258": [0.43, -2.54, 2.56], "Si213": [-2.94, -2.53, 1.97], "C14": [1.38, 1.98, 4.0], "C13": [2.21, -1.04, 3.99], "Si25": [0.94, 0.23, 4.58], "Si23": [-2.09, 1.05, 4.49], "C6": [0.15, -3.04, 3.93], "Si22": [-1.22, -1.93, 4.55], "C7": [-3.77, 0.54, 3.72], "C5": [-2.88, -2.47, 3.85], "C40": [0.93, 0.27, 6.46], "C38": [-2.09, 1.02, 6.4], "C37": [-1.22, -1.95, 6.44]}, "top, those over 0.1 Å from the start": {"H285": [0.0, 0.0, 0.0], "S283": [-0.19, -0.28, 2.14], "H284": [-1.0, -1.2, 1.61], "O242": [2.3, -0.27, 1.23], "O276": [0.19, 0.53, -2.69], "O249": [-2.12, 1.37, 1.47], "O271": [1.65, 1.96, 2.57], "O240": [0.32, -3.74, -0.59], "Si195": [-3.45, 0.48, 1.8], "C9": [-0.72, -0.25, 3.91], "O258": [0.68, -2.93, 2.61], "C6": [0.17, -3.14, 3.96]}, "end, those over 0.1 Å from the start": {"H285": [-0.22, -0.82, -0.53], "S283": [-0.18, -0.24, 2.19], "H284": [-1.03, -1.08, 1.58], "O242": [2.28, -0.26, 1.23], "O276": [0.19, 0.54, -2.69], "O249": [-2.13, 1.37, 1.47], "O271": [1.67, 1.99, 2.58], "Si195": [-3.45, 0.48, 1.81], "C9": [-0.72, -0.24, 3.92], "O258": [0.67, -2.92, 2.61], "C6": [0.17, -3.13, 3.96]}}, "other_routes_in_r²SCAN": ["Its top lies 0.00 eV over the given one's, and in it Si201–S283 also forms."], "run_times": ["r²SCAN relaxation in our DFT code (282 atoms): 48 s on 16 vCPUs (AMD EPYC).", "r²SCAN single point with a search for lower states in our DFT code, 5 runs (281 to 284 atoms): 100 to 788 s each on 16 vCPUs (AMD EPYC, AMD EPYC 9755, Intel Xeon, Intel Xeon 6975P-C).", "sketches of the reaction's routes from a model of springs: 5 s on 2 vCPUs (AMD EPYC).", "searches for saddles and their ends with a learned potential, and not DFT (284 atoms): 125 s on one shared H100.", "r²SCAN single point in our DFT code, 4 runs (284 atoms): 68 to 158 s each on 16 vCPUs (AMD EPYC, Intel Xeon).", "r²SCAN relaxation of a reaction's end in our DFT code, 9 runs (281 to 284 atoms): 94 to 461 s each on 16 vCPUs (AMD EPYC, AMD EPYC 9755, Intel Xeon).", "search of the reaction's routes with the learned potential PET-MAD (284 atoms): 1,390 s on 16 vCPUs (AMD EPYC).", "r²SCAN elastic band in our DFT code, 2 runs (284 atoms): 2,915 to 3,454 s each on 16 vCPUs (AMD EPYC 9R45, Intel Xeon).", "HSE06 relaxation in our DFT code (282 atoms): 221 s on 16 vCPUs (AMD EPYC).", "HSE06 single point with a search for lower states in our DFT code, 2 runs (281 to 282 atoms): 29 s each on one H200.", "HSE06 relaxation of a reaction's end in our DFT code (284 atoms): 21 s on one H100.", "HSE06 relaxation of a reaction's end in our DFT code (284 atoms): 3,455 s on 16 vCPUs (Intel Xeon).", "HSE06 elastic band in our DFT code (284 atoms): 8,978 s on 32 vCPUs (Intel Xeon).", "HSE06 single point with a search for lower states in our DFT code, 3 runs (284 atoms): 659 to 884 s each on 32 vCPUs (AMD EPYC, Intel Xeon).", "HSE06 relaxation of a reaction's end in our DFT code (281 atoms): 26 s on one H200.", "HISS single point with a search for lower states in our DFT code, 3 runs (284 atoms): 599 to 1,180 s each on 32 vCPUs (AMD EPYC, Intel Xeon).", "HISS single point with a search for lower states in our DFT code, 2 runs (281 to 282 atoms): 53 to 66 s each on one H200.", "RPBE single point with a search for lower states in our DFT code, 5 runs (281 to 284 atoms): 92 to 269 s each on 16 vCPUs (AMD EPYC, AMD EPYC 9755, Intel Xeon).", "r²SCAN+rVV10 single point with a search for lower states in our DFT code, 5 runs (281 to 284 atoms): 80 to 602 s each on 16 vCPUs (AMD EPYC, Intel Xeon).", "LC-ωPBE single point with a search for lower states in our DFT code, 3 runs (284 atoms): 1,628 to 2,205 s each on 32 vCPUs (AMD EPYC, Intel Xeon).", "LC-ωPBE single point with a search for lower states in our DFT code, 2 runs (281 to 282 atoms): 68 to 69 s each on one H200.", "r²SCAN displacements of hydrogen in our DFT code, 3 runs (284 atoms): 406 to 770 s each on 16 vCPUs (Intel Xeon)."]}